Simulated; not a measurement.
{"layers_of": "O", "formula": "O", "series": "Only the coverage changes.", "face": "Rh(100)", "about": "Part of a network of reactions for the thermal atomic layer deposition of Rh on itself. The slab was cut from the crystal at rev-vdW-DF2's lattice (a = 3.811 Å), and is 7.6 Å thick, with its lowest 60% of atoms held. In rev-vdW-DF2 its surface energy is 14% above that of the lowest face that was tried, (111). In rev-vdW-DF2's tests of this slab with Cl, CO and an adatom, a finer k-mesh than the energies' moved an energy of adsorption by up to 0.01 eV (0.6%), a wider cell (where the site was the same) by 0.007 eV (0.4%), and more held layers by 0.02 eV (1.1%), where the percentages are of those energies' mean size.", "method": "Plane-wave PAW DFT in our DFT code. rev-vdW-DF2 made the structures and vibrations, from starts that learned potentials proposed, and r²SCAN+rVV10, optB88-vdW and RPBE are single points on those structures. optB88-vdW is close kin to rev-vdW-DF2, so their agreement shows little. RPBE has no dispersion, so it binds large fragments too weakly, to the slab and to each other. A star marks what is adsorbed. Energies are electronic, with no zero-point energy unless they say so. PET-MAD ran with D3 dispersion. The slab is Rh80, with its lowest 48 atoms held, in a cell of 1.16 nm² by 22.5 Å, with a dipole correction. Its k-mesh is 2×2 shifted for structures and 3×3 for energies, which are extrapolated from a Gaussian smearing of 0.2 eV. Each energy had a search for lower electronic states. rev-vdW-DF2's also tested for a magnet, and the other methods have spin only where it found one. Each layer is the lowest that was found with every copy whole and touching the slab, and with no atom of the slab over about 1.8 Å from its site. It has to repeat with the cell, so an order that doesn't fit is missed. Copies may not come within bonding distance, of about 1.25 single bonds, except by metal, Si or B atoms, or as bare P. Nothing here tests a layer against breaking up, or against a compound of the film.", "known_errors": ["Against 9 binding energies of H, O and small molecules on Ru, Rh and Ir, derived from measurements, the mean absolute error was 0.33 eV (29% of the mean size) in rev-vdW-DF2, 0.49 (43%) in r²SCAN+rVV10, 0.33 (29%) in optB88-vdW and 0.29 (25%) in RPBE. In rev-vdW-DF2, all of them were too strong. RPBE's error is mostly that of NH₃ and two alkanes, which it binds too weakly or not at all. In rev-vdW-DF2, 7 differences between them of over 0.2 eV (0.61 on average) were 25% off, and 100% had the right sign. So rev-vdW-DF2 missed our pass mark (0.2 eV and 25%, with differences under 50% off and 85% right in sign). Trends between faces are barely tested. No measured case had a halogen, a precursor or a large ligand, or was on Mo or a compound.", "Against the 7 densest layers seen in vacuum on Ru and Rh, the mean absolute error was 0.10 of a layer (17% of the mean size) in rev-vdW-DF2, 0.14 (23%) in r²SCAN+rVV10, 0.10 (17%) in optB88-vdW and 0.08 (14%) in RPBE. Ours end where one more molecule binds by under 30 kT, partly at assumed temperatures, and Cl's and Br's were 56% and 31% too dense in rev-vdW-DF2, though slow sticking may limit the measured ones. Against 2 measured falls of binding with coverage on Ru, the mean absolute error was 0.18 eV (41% of the mean size) in rev-vdW-DF2, 0.15 (34%) in r²SCAN+rVV10, 0.18 (40%) in optB88-vdW and 0.07 (16%) in RPBE. So rev-vdW-DF2 met our pass mark (20% in the layers, and 0.2 eV and 50% in the falls). No measured case was of a large ligand, or on Mo or a compound.", "For 42 random fragments and faces, a search twice as long from another seed differed by 0.010 eV a copy on average over 216 counts (4% of their mean change with coverage), and 0.24 at worst, where no atom of the slab had moved by over 0.8 Å. Where one had, it was 0.037 eV a copy on average over 69 counts (11% of their mean change with coverage), and 0.23 at worst.", "In 54 random cases with no spin in the narrower cells, VASP's r²SCAN+rVV10 gave the changes in a copy's mean energy with coverage within 0.011 eV of this program's on average (2.4% of their mean size), and 0.05 eV at worst."], "search": "At each count the learned potential PET-MAD began 48 to 96 relaxations, of ordered and random arrangements and of changes to the lowest. Another learned potential also ranked the lowest, with short anneals. DFT relaxed up to 4 of each count, and a lower one may exist.", "reaction": "½ O2(g) → O*", "how_to_read": "A further copy's energy is the mean for those added since the row before. Structures have z from the clean slab's highest atom. Only the last listed copy vibrates, with everything else still, and it needn't be a typical one.", "clean_face_in_rev-vdW-DF2": {"sides_Å": [[10.78, 0.0], [0.0, 10.78]], "repeats_of_its_smallest_cell": 16, "work_function_eV": 5.37, "highest_atoms_Å": "Rh 1.35 1.35 -1.82; Rh 1.35 4.04 -1.82; Rh 1.35 6.74 -1.82; Rh 1.35 9.43 -1.82; Rh 4.04 1.35 -1.82; Rh 4.04 4.04 -1.82; Rh 4.04 6.74 -1.82; Rh 4.04 9.43 -1.82; Rh 6.74 1.35 -1.82; Rh 6.74 4.04 -1.82; Rh 6.74 6.74 -1.82; Rh 6.74 9.43 -1.82; Rh 9.43 1.35 -1.82; Rh 9.43 4.04 -1.82; Rh 9.43 6.74 -1.82; Rh 9.43 9.43 -1.82; Rh 0.00 0.00 0.00; Rh 0.00 2.70 0.00; Rh 0.00 5.39 0.00; Rh 0.00 8.09 0.00; Rh 2.70 0.00 0.00; Rh 2.70 2.70 0.00; Rh 2.70 5.39 0.00; Rh 2.70 8.09 0.00; Rh 5.39 0.00 0.00; Rh 5.39 2.70 0.00; Rh 5.39 5.39 0.00; Rh 5.39 8.09 0.00; Rh 8.09 0.00 0.00; Rh 8.09 2.69 0.00; Rh 8.08 5.39 0.00; Rh 8.09 8.09 0.00"}, "layers": [{"copies": 1, "per_nm²": 0.9, "each_further_copy_eV": {"rev-vdW-DF2": -2.18, "r²SCAN+rVV10": -2.32, "optB88-vdW": -2.2, "RPBE": -1.68, "range": "0.64 eV, 31% of their mean size (0.14 eV without RPBE)", "signs": "agree"}, "in_rev-vdW-DF2": {"copies_by_their_bonds": {"O to 4 Rh": 1}, "bonds_to_the_slab_Å": {"O–Rh": "2.13 to 2.14"}, "mean_bader_charge_e": -0.81, "work_function_eV": 5.44, "largest_move_of_a_slab_atom_Å": 0.05, "the_last_copy's_wavenumbers_cm-1": "192 193 381", "structure_Å": "O 1.35 4.04 1.02"}}, {"copies": 3, "per_nm²": 2.6, "each_further_copy_eV": {"rev-vdW-DF2": -2.19, "r²SCAN+rVV10": -2.33, "optB88-vdW": -2.2, "RPBE": -1.69, "range": "0.64 eV, 30% of their mean size (0.14 eV without RPBE)", "signs": "agree"}, "mean_of_all_copies_eV": {"rev-vdW-DF2": -2.19, "r²SCAN+rVV10": -2.32, "optB88-vdW": -2.2, "RPBE": -1.69}, "in_rev-vdW-DF2": {"copies_by_their_bonds": {"O to 4 Rh": 3}, "bonds_to_the_slab_Å": {"O–Rh": "2.13 to 2.14"}, "to_the_nearest_other_copy_Å": "5.39", "mean_bader_charge_e": -0.81, "work_function_eV": 5.58, "largest_move_of_a_slab_atom_Å": 0.06, "the_last_copy's_wavenumbers_cm-1": "204 206 385", "structure_Å": "O 1.35 4.04 1.02; O 6.74 9.43 1.02; O 6.74 4.04 1.02"}}, {"copies": 6, "per_nm²": 5.2, "mean_of_all_copies_eV": {"rev-vdW-DF2": -2.09, "r²SCAN+rVV10": -2.22, "optB88-vdW": -2.14, "RPBE": -1.62}, "in_rev-vdW-DF2": {"copies_by_their_bonds": {"O to 3 Rh": 6}, "bonds_to_the_slab_Å": {"O–Rh": "1.93 to 2.03"}, "to_the_nearest_other_copy_Å": "2.79 to 2.80", "mean_bader_charge_e": -0.76, "work_function_eV": 5.73, "largest_move_of_a_slab_atom_Å": 1.45, "the_last_copy's_wavenumbers_cm-1": "360 377 465", "structure_Å": "O 1.34 7.18 1.23; O 1.25 3.59 1.21; O 4.14 7.19 1.21; O 4.05 3.60 1.23; O 9.33 7.05 1.14; O 6.84 3.73 1.14"}}, {"copies": 9, "per_nm²": 7.7, "mean_of_all_copies_eV": {"rev-vdW-DF2": -2.03, "r²SCAN+rVV10": -2.14, "optB88-vdW": -2.07, "RPBE": -1.56}, "in_rev-vdW-DF2": {"copies_by_their_bonds": {"O to 3 Rh": 7, "O to 2 Rh": 2}, "bonds_to_the_slab_Å": {"O–Rh": "1.89 to 2.02"}, "to_the_nearest_other_copy_Å": "2.70 to 3.56", "mean_bader_charge_e": -0.73, "work_function_eV": 6.13, "largest_move_of_a_slab_atom_Å": 1.45, "the_last_copy_is_bonded": "O to 2 Rh", "the_last_copy's_wavenumbers_cm-1": "149 447 525", "structure_Å": "O 7.21 1.45 1.22; O 7.21 6.64 1.22; O 3.77 4.04 1.12; O 3.62 1.35 1.21; O 3.62 6.73 1.21; O 10.76 6.73 1.35; O 7.20 9.43 1.24; O 3.62 9.43 1.19; O 10.76 1.35 1.35"}}, {"copies": 12, "per_nm²": 10.3, "mean_of_all_copies_eV": {"rev-vdW-DF2": -1.84, "r²SCAN+rVV10": -1.93, "optB88-vdW": -1.87, "RPBE": -1.36}, "in_rev-vdW-DF2": {"copies_by_their_bonds": {"O to 3 Rh": 8, "O to 2 Rh": 4}, "bonds_to_the_slab_Å": {"O–Rh": "1.90 to 1.99"}, "to_the_nearest_other_copy_Å": "2.69 to 2.70", "mean_bader_charge_e": -0.7, "work_function_eV": 6.6, "largest_move_of_a_slab_atom_Å": 1.43, "the_last_copy_is_bonded": "O to 3 Rh", "the_last_copy's_wavenumbers_cm-1": "427 450 459", "structure_Å": "O 3.60 6.74 1.20; O 0.00 6.74 1.50; O 3.60 4.04 1.20; O 3.60 9.43 1.20; O 10.78 9.43 1.50; O 7.18 1.35 1.20; O 10.78 1.35 1.50; O 3.60 1.35 1.20; O 10.78 4.04 1.50; O 7.18 6.74 1.20; O 7.18 4.04 1.20; O 7.18 9.43 1.20"}}, {"copies": 16, "per_nm²": 13.8, "mean_of_all_copies_eV": {"rev-vdW-DF2": -1.53, "r²SCAN+rVV10": -1.64, "optB88-vdW": -1.57, "RPBE": -1.03}, "in_rev-vdW-DF2": {"copies_by_their_bonds": {"O to 3 Rh": 15, "O to 4 Rh": 1}, "bonds_to_the_slab_Å": {"O–Rh": "1.89 to 2.15"}, "to_the_nearest_other_copy_Å": "2.47 to 2.71", "copies_under_a_slab_atom": 1, "mean_bader_charge_e": -0.71, "work_function_eV": 6.52, "largest_move_of_a_slab_atom_Å": 1.51, "the_last_copy_is_bonded": "O to 3 Rh", "the_last_copy's_wavenumbers_cm-1": "273 403 496", "structure_Å": "O 4.49 9.54 1.45; O 1.50 5.49 1.38; O 4.44 4.17 1.49; O 1.53 8.31 1.36; O 7.01 10.93 1.23; O 6.97 5.21 -0.46; O 1.73 0.16 1.44; O 1.69 2.84 1.40; O 9.32 8.45 1.47; O 4.52 1.46 1.40; O 9.18 5.82 1.17; O 6.96 3.04 1.21; O 9.65 0.29 1.56; O 9.64 3.02 1.56; O 4.10 6.88 1.41; O 6.56 7.12 1.29"}}, {"copies": 19, "per_nm²": 16.3, "mean_of_all_copies_eV": {"rev-vdW-DF2": -1.37, "r²SCAN+rVV10": -1.47, "optB88-vdW": -1.41, "RPBE": -0.86}, "in_rev-vdW-DF2": {"copies_by_their_bonds": {"O to 3 Rh": 8, "O to 2 Rh": 8, "O to 5 Rh": 2, "O to 4 Rh": 1}, "bonds_to_the_slab_Å": {"O–Rh": "1.83 to 2.12"}, "to_the_nearest_other_copy_Å": "2.39 to 2.78", "copies_under_a_slab_atom": 3, "mean_bader_charge_e": -0.67, "work_function_eV": 7.17, "largest_move_of_a_slab_atom_Å": 1.54, "the_last_copy_is_bonded": "O to 2 Rh", "the_last_copy's_wavenumbers_cm-1": "252 518 547", "structure_Å": "O 9.45 1.73 1.49; O 2.70 1.19 -0.50; O 4.11 1.74 1.55; O 8.09 4.31 1.66; O 2.70 6.88 -0.70; O -0.02 6.91 1.45; O 2.69 9.89 1.78; O 5.46 4.18 1.58; O 8.09 6.94 1.46; O 8.08 1.08 -0.50; O 10.78 9.75 1.55; O 2.69 6.97 1.69; O 6.72 1.73 1.48; O 5.40 6.91 1.45; O 5.39 9.75 1.55; O 8.08 9.73 1.37; O 2.69 4.18 1.97; O 1.28 1.74 1.55; O -0.07 4.18 1.58"}}, {"copies": 20, "per_nm²": 17.2, "mean_of_all_copies_eV": {"rev-vdW-DF2": -1.25, "r²SCAN+rVV10": -1.34, "optB88-vdW": -1.29, "RPBE": -0.74}, "in_rev-vdW-DF2": {"copies_by_their_bonds": {"O to 3 Rh": 10, "O to 2 Rh": 7, "O to 5 Rh": 2, "O to 4 Rh": 1}, "bonds_to_the_slab_Å": {"O–Rh": "1.84 to 2.39"}, "to_the_nearest_other_copy_Å": "2.16 to 2.69", "copies_under_a_slab_atom": 3, "mean_bader_charge_e": -0.66, "work_function_eV": 7.08, "largest_move_of_a_slab_atom_Å": 1.68, "the_last_copy_is_bonded": "O to 3 Rh", "the_last_copy's_wavenumbers_cm-1": "451 460 543", "structure_Å": "O 5.97 7.01 1.48; O 6.81 1.75 1.49; O 4.22 1.66 1.53; O 3.89 6.18 1.34; O 8.16 1.11 -0.48; O 2.75 1.16 -0.51; O 8.19 6.97 1.38; O 1.82 7.04 1.99; O 2.55 6.60 -0.52; O 9.57 1.83 1.48; O 1.37 1.68 1.52; O 5.54 4.14 1.55; O 10.85 9.75 1.54; O 8.11 4.36 1.67; O 10.53 6.95 1.38; O 2.86 3.88 2.27; O 11.13 4.33 1.51; O 8.21 9.78 1.31; O 5.51 9.75 1.54; O 2.83 9.76 1.83"}}], "denser_layers": "The search stopped once further copies bound over 3.5 eV more weakly than a lone one on PET-MAD. The last rows may lie past any real saturation.", "whether_the_methods_agree_on_further_copies": {"margin_eV": 0.05, "on_each_member's_sign": {"agree": 2, "disagree": 0}, "on_each_pair's_order": {"agree": 0, "disagree": 0, "too_close_to_tell": 1}}, "doubts": ["Some of these results are doubtful; see the notes after them."], "notes_on_the_results": {"doubts": ["With 6, 9, 12, 16, 19, 20 in the cell, atoms of the slab move by up to 1.7 Å, which the listed structures don't show. So those energies include a lifting of atoms or a rebuilding of the face, which wasn't searched for itself. They can lie several eV a cell above the lowest, so no further copy's energy is listed between such a row and the next."]}, "run_times": ["a search for a fragment's layers with the learned potential PET-MAD (105 atoms): 2,089 s on 16 vCPUs (AMD EPYC).", "anneals by molecular dynamics, and relaxations with a learned potential, and not DFT, 8 runs (81 to 100 atoms): 82 to 155 s each on one shared H100.", "relaxations with a learned potential, and not DFT, 8 runs (81 to 100 atoms): 1 to 2 s each on one shared H100.", "rev-vdW-DF2 relaxation of a slab in our DFT code, 29 runs (80 to 100 atoms): 67 to 486 s each on 16 vCPUs (AMD EPYC, Intel Xeon).", "rev-vdW-DF2 single point on a slab in our DFT code, with a search for lower electronic states, 10 runs (80 to 100 atoms): 26 to 1,805 s each on 16 vCPUs (AMD EPYC, Intel Xeon).", "r²SCAN+rVV10 single point on a slab in our DFT code, with a search for lower electronic states, 9 runs (80 to 100 atoms): 215 to 839 s each on 16 vCPUs (AMD EPYC, Intel Xeon).", "optB88-vdW single point on a slab in our DFT code, with a search for lower electronic states, 9 runs (80 to 100 atoms): 64 to 177 s each on 16 vCPUs (AMD EPYC, Intel Xeon).", "RPBE single point on a slab in our DFT code, with a search for lower electronic states, 9 runs (80 to 100 atoms): 41 to 181 s each on 16 vCPUs (AMD EPYC, Intel Xeon).", "rev-vdW-DF2 force constants of an adsorbate by finite differences in our DFT code, 8 runs (81 to 100 atoms): 99 to 425 s each on 16 vCPUs (AMD EPYC, Intel Xeon)."]}